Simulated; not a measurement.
{"formula": "Tb3CuGeSe7", "space_group": "P6_3", "property": "band gap", "method": {"name": "HSE06, without phonons or spin–orbit coupling", "program": "our DFT code", "known_error": "In our tests on 80 compounds of Cu or Ag, HSE06 missed the measured gap by 0.35 eV on average, and was usually too narrow."}, "notes": ["HSE06's band edges were sought on its k-mesh, at points where the ground state's bands lie at or near their edges, and where its own levels pointed to a narrower gap. So a place that symmetry doesn't fix is usually taken from those bands, and is only rough.", "Real 4f levels can lie within the gap, and absorb light below it.", "Coordinates of k are in the reciprocal axes of the conventional cell.", "The remaining notes are on the crystal's structure and ground state.", "Tb is calculated as trivalent, with its 4f electrons held in the core, so their moment and levels are left out. Its PAW file is pslibrary's, regenerated with an added f projector that was set by agreement with VASP."], "values": {"band_gap_eV": 2.07, "gap_type": "indirect, but nearly direct", "valence_top_at": "near k = (0, 0, 0.2)", "conduction_bottom_at": "near k = (0, 0, 0.34)", "least_direct_gap_eV": 2.08, "least_direct_gap_at": "near k = (0, 0, 0.34)"}, "structure": {"cell": {"a": 10.293, "c": 6.146}, "sites": [["Tb", "6c", 0.1385, 0.3569, 0], ["Cu", "2a", 0, 0, 0.4357], ["Ge", "2b", "1/3", "2/3", 0.5837], ["Se", "2b", "1/3", "2/3", 0.2032], ["Se", "6c", 0.0942, 0.5737, 0.7458], ["Se", "6c", 0.1042, 0.2609, 0.4549]], "relaxed_in": "r²SCAN", "starting_structure": "a calculated one from the Materials Project"}, "ground_state": {"method": "r²SCAN", "program": "our DFT code", "energy_above_hull_meV_per_atom": 0, "band_gap_eV": 1.5, "magnetic_order_without_4f_moments": "none"}, "notes_on_the_results": {"notes": ["At their nearest, the two edges' k-points lie 0.14 Å⁻¹ apart."]}, "run_times": {"this_property": ["Our DFT code, HSE06 single point with band energies (24 atoms, 45 k-points, bands at 6 k-points): 13 min on 32 vCPUs (Intel Xeon)."]}}